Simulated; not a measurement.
{"formula": "CoNi2", "space_group": "Cmcm", "property": "electric field gradients and quadrupole couplings", "method": {"name": "r²SCAN", "program": "our DFT code", "known_error": "In our tests on 74 crystals, none a known magnet or with a U, 83 quadrupole couplings lay typically 10% from the measured ones, but small ones can be far off, and in four salts with nearly degenerate d orbitals Fe's Mössbauer splittings were mostly 1.6 to 3 times too large."}, "notes": ["The gradients are for atoms at rest. Vzz is the tensor's principal value of largest size. A coupling is the size of eQVzz/h, for the isotope's tabulated quadrupole moment Q (Stone, IAEA, INDC(NDS)-0833, 2021). A site's number counts its element's sites in the structure's order.", "The gradients are those of the magnetic state, whose order, uneven filling of the orbitals or slight distortion can give a site a gradient or an asymmetry that the structure's symmetry forbids. Where it makes a site's atoms differ, the largest is given. An NQR line leaves out the hyperfine field of that order, which would split it.", "The remaining notes are on the crystal's structure and ground state.", "r²SCAN puts the magnetic metals Cr, Fe and Co too low in energy beside many of their compounds, so one that has been made can seem unstable, most of all where that element is among its competing phases.", "r²SCAN can give a metal moments that are too large, or that the real one lacks, and can choose the wrong order."], "caution": "Some of these results are doubtful; see the notes after them.", "structure": {"cell": {"a": 3.552, "b": 10.348, "c": 3.459}, "sites": [["Co", "4c", 0, 0.0818, 0.25], ["Ni", "4c", 0, 0.4181, 0.25], ["Ni", "4c", 0, 0.7492, 0.25]], "relaxed_in": "r²SCAN", "starting_structure": "a calculated one from the Alexandria database"}, "values": {"sites": {"Co": {"Vzz_1e21_V_per_m2": -2.94, "asymmetry": 0.14, "Vzz_axis": "along a", "isotope": "59Co", "quadrupole_coupling_size_MHz": 29.9, "highest_NQR_line_MHz": 6.4}, "Ni1": {"Vzz_1e21_V_per_m2": -0.82, "asymmetry": 0.11, "isotope": "61Ni", "quadrupole_coupling_size_MHz": 3.21, "highest_NQR_line_MHz": 1.61}, "Ni2": {"Vzz_1e21_V_per_m2": -1.02, "asymmetry": 0.37, "isotope": "61Ni", "quadrupole_coupling_size_MHz": 4.0, "highest_NQR_line_MHz": 2.04}}}, "ground_state": {"method": "r²SCAN", "program": "our DFT code", "energy_above_hull_meV_per_atom": 14, "magnetic_order": "ferromagnetic"}, "notes_on_the_results": {"notes": ["By Löwdin's projections, Co's d orbitals hold 7.72 electrons, and dxy + dx²−y² − (dxz + dyz)/2 − dz² is −0.10, with z along the axis of Vzz. These counts move charge from anions to cations, so they compare only between sites with like neighbours, and to about 0.03 electron. A positive imbalance makes Vzz more positive, but uneven p orbitals, which aren't counted, often outweigh it.", "The gradient at Ni1 and Ni2 is less sure than the known error says. In our repeats of gradients over 0.3 × 10²¹ V/m² that passed our other checks, our DFT code's and VASP's sizes differed by over a quarter at 17 of 48 sites of Ni and 12 of 44 of Ir, against 4% of all others.", "At Ni1 and Ni2, a coarser mesh of k-points may change the gradient by up to a quarter, or by 0.04 × 10²¹ V/m² where it is small.", "The remaining notes are on the crystal's structure and ground state.", "Another structure of this formula, one from Alexandria in space group Immm, lies 9 meV per atom below the crystal."]}, "run_times": {"this_property": ["Our DFT code, r²SCAN single point with electric field gradients, 2 runs (6 atoms, spin-polarised): 66 s (2,808 k-points) and 1.9 min (6,144 k-points) on 16 vCPUs (AMD EPYC).", "Our DFT code, r²SCAN single point (6 atoms, 1,350 k-points, spin-polarised): 1.9 min on 4 vCPUs (AMD EPYC).", "Together these used 56 vCPU-minutes."]}}